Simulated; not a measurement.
{"formula": "ZnSiO3", "space_group": "C2/c", "property": "point defect", "of": {"defect": "interstitial Zn"}, "method": {"name": "r²SCAN supercell at one k-point, searched from several starting structures in PBEsol, relaxed in VASP, given its energies by single points in our DFT code, corrected for its size, and set against HSE06's band edges", "program": "VASP 6.6.1 for the supercells' structures, with our DFT code for their energies, our DFT code for the band edges and the permittivity, and pydefect 0.10.1 for the correction", "known_error": "This sort of defect wasn't checked systematically, but donors' levels deeper than 0.1 eV were 0.4 eV from measured ones on average, and anion vacancies' 0.6 eV; formation energies were 0.5 eV off for Schottky and Frenkel pairs, nearly all in halides, and a like calculation of neutral oxygen vacancies was 0.8 eV off. All those tests but the oxygen vacancies' had VASP's energies for the supercells, and not our DFT code's. The cells weren't relaxed again in our DFT code, which would usually change the energies only slightly. A capture's relaxation and emission peak are more sensitive to that."}, "notes": ["Charges from +2 to 0 were calculated, in a supercell of 80 atoms whose images lie 9.8 Å apart. There, at one mean-value k-point, away from Γ, VASP relaxed seven defect structures with PBEsol, and then, with r²SCAN, the best at each charge that the defect held. A relaxation stops, often at its first step in the second functional, once it is predicted to gain under 4 meV more in the first or 8 meV in the second, and that gain is counted. One that runs out of steps may have up to 50 meV left. The size correction (after Kumagai and Oba) uses a static permittivity of 6.1 to 9.9 by axis.", "Each charge's spin was chosen in PBEsol, at a k-point that splits degenerate levels, so a higher one may be the true one. Only its likeliest places were calculated, so a lower one may have been missed. Only the nearest neighbours are listed, so longer bonds may be left out. HSE06 often makes so wide a gap too narrow, by a few tenths of an eV or, in the widest, by over 2 eV, so levels may lie further from one edge or both than is given, and one just inside the true gap may be missed. The edges' error also passes into the formation energies of charged states, and of those with a shallow or localised carrier.", "The remaining notes are on the crystal's structure and ground state.", "The measured crystal that matches it was made under high pressure, and may be only metastable at normal pressure.", "The gap in r²SCAN is typically 20 to 30% too narrow, by our tests."], "caution": "Some of these results are doubtful; see the notes after them.", "values": {"host_band_gap_eV": 5.54, "stable_charges": [2, 0], "further_charges_may_be_stable": true, "transition_levels": [{"charges": "+2/0", "above_valence_band_eV": 4.53, "below_conduction_band_eV": 1.01}], "formation_energy_with_fermi_level_at_valence_band_top_eV": {"+2": -4.92, "+1": -0.3, "0": 4.14}, "formation_energy_with_fermi_level_in_mid_gap_eV": 0.63, "growth_for_these_energies": {"favours_the_defect": "most", "chemical_potentials_from_elements_at_0_K_eV": {"Zn": 0.0}, "in_equilibrium_with": ["the phases into which the crystal would decompose, in its place", "elemental Zn"]}, "opposite_growth": {"chemical_potentials_from_elements_at_0_K_eV": {"Zn": -2.29}, "in_equilibrium_with": ["the phases into which the crystal would decompose, in its place", "O₂ gas at 1000 K and 1 bar", "solid SiO₂ from the Materials Project"], "adds_to_formation_energy_eV": 2.29}, "capture_of_a_carrier": {"charge_before": 0, "captures": "hole", "zero_phonon_line_eV": 4.44, "relaxation_energy_eV": 1.75, "mean_phonon_energy_meV": 46, "huang_rhys_factor": null, "classical_barrier_to_nonradiative_capture_eV": 1.04, "emission_peak_if_radiative_eV": 2.69, "emission_width_at_300_K_eV": 0.79}}, "structure": {"cell": {"a": 9.8, "b": 9.204, "c": 5.294, "beta": 111.72}, "sites": [["Zn", "4e", 0, 0.109, 0.25], ["Zn", "4e", 0, 0.766, 0.25], ["Si", "8f", 0.1976, 0.4154, 0.2334], ["O", "8f", 0.1207, 0.2606, 0.1253], ["O", "8f", 0.1231, 0.0865, 0.644], ["O", "8f", 0.1448, 0.4735, 0.4737]], "relaxed_in": "r²SCAN", "starting_structure": "a measured one from the Crystallography Open Database"}, "ground_state": {"method": "r²SCAN", "program": "our DFT code", "energy_above_hull_meV_per_atom": 28, "magnetic_order": "none"}, "notes_on_the_results": {"notes": ["Aligned by the mean electrostatic potential, HSE06's valence-band top lies 0.98 eV below r²SCAN's, and its conduction-band bottom 0.37 eV above r²SCAN's, whose gap is 4.19 eV with the supercell's settings. Unless it is said below, a deep level stays put while those edges move, so its depth changes by that edge's shift.", "The formation energies and levels are from single points in our DFT code with r²SCAN, at the same k-point, on the structures that VASP relaxed: the perfect cell's and the defect's at charges of +2, +1 and 0. The elements' energies are our DFT code's too, as the chemical potentials are. The structures, the spins, the orbitals that decide which states count and the relaxation that follows a capture are VASP's. So are r²SCAN's own gap and band edges above, and the energy by which the perfect crystal traps a carrier, which therefore compares only roughly with the energies here.", "The level (+2/0) takes more than one electron at once, but there the charge +1 lies 0.09 eV higher, so near that a negative U isn't shown.", "At a charge of +2, it has 5 O at 1.98 to 2.24 Å, and one Zn atom has moved 1.4 Å away from it. At a charge of 0, it has 2 O at 2.00 to 2.41 Å and 1 Zn at 2.43 Å, and one O atom has moved 0.9 Å away from it.", "These energies put the crystal 28 meV per atom above its competing phases of other formulas, which is within the functional's error, so it is taken as level with them, which narrows the chemical potentials' range or fixes them.", "At a charge of 0 the defect can capture a hole from the valence-band top, which frees 4.44 eV. The atoms then move, by 12.8 amu^½ Å in mass-weighted distance, and give 1.75 eV to phonons, so the emission peaks at 2.69 eV. Of that relaxation, 0.41 eV is the correction for the cell's size, mostly for the ions' polarisation beyond it. The motion and its forces are only those within the cell. By the forces that set off that motion, the phonons' mean energy is 46 meV, and so the Huang–Rhys factor is 38. That makes the band 0.66 eV wide at half its height in the cold, and 0.79 eV at 300 K. The two states' parabolas cross 1.0 eV up, which is the classical barrier to capture without light. Any error in HSE06's gap passes into these energies. This capture is at the level (+1/0), 4.44 eV above the valence-band top and 1.10 eV below the conduction-band bottom. That isn't among the levels above, since the state at a charge of +1 misses being stable by 0.09 eV where it comes nearest. In that state, with one unpaired electron and 64% of the atoms' spin on two Zn and one O, it has 4 O at 2.02 to 2.20 Å and 1 Zn at 2.38 Å, and one Zn atom has moved 1.2 Å away from it. Stiff modes rule the phonons' mean energy, and far softer ones the atoms' motion, so that Huang–Rhys factor can't be trusted. The hole is taken from its band's edge, though by this method it first traps itself in this crystal, by 0.60 eV, which would lower the zero-phonon line by as much. In our tests in GaN, this method's emission peaks were 0.15 to 0.9 eV too low.", "No run was made at a negative charge, since the search stops where PBEsol shows no level of the defect's own for more electrons, so such a state isn't ruled out.", "O₂ is taken as no richer than at 1000 K and 1 bar, and all else is at 0 K. With the Fermi level less than 2.46 eV above the valence-band top its energy is below zero, so it would form until it had pushed the Fermi level back."]}, "run_times": {"this_property": ["Our DFT code, r²SCAN single point, 5 runs: from 14 s (20 atoms, 45 k-points) to 47 s (81 atoms, 1 k-point, spin-polarised, charged cell) on 4 vCPUs (Intel Xeon), summing to 2.1 min.", "Our DFT code, HSE06 single point with band energies (20 atoms, 24 k-points, bands at 1 k-point): 40 s on 16 vCPUs (AMD EPYC).", "Our DFT code, r²SCAN single point with band energies (20 atoms, 90 k-points, bands at 4 k-points): 15 s on 4 vCPUs (AMD EPYC).", "Our DFT code, r²SCAN DFPT Γ-point phonons, permittivity and Born charges with their ground state (20 atoms, 45 k-points, further k-points of its own for the field's response): 4 s on one H100 GPU.", "pydefect, finite-size charge corrections, 9 runs: 2 to 3 s each on 4 vCPUs (AMD EPYC), summing to 19 s.", "Its runs, timed or not, include those on the perfect crystal, and any on an element, but not those behind its hull of competing phases."]}}